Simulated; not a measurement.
{"formula": "LaRu2", "space_group": "Fd-3m", "property": "magnetic order and moments", "units": {"net spin moment": "μB per formula unit", "spin moment of La": "μB", "spin moment of Ru": "μB"}, "notes": ["An atom's calculated moment is the spin within a sphere whose radius is about 0.4 of its shortest bond. That isn't what is measured: in an ionic crystal it leaves out part of the ion's spin, a tenth in one test. So no difference from a measured moment is worked out.", "The measured volume is a single paper's, mostly at room temperature, and other papers' can differ from it by 1 or 2%.", "A ground state's magnetic order is among collinear orders.", "A ground state's net spin moment is of the spins alone.", "A ground state's spin moment of La is of the spin within an atomic sphere.", "A ground state's spin moment of Ru is of the spin within an atomic sphere.", "A hybrid's magnetic order is among a few collinear orders from r²SCAN's search.", "The starting structure is a measured one from the Crystallography Open Database, with 6 atoms in the primitive cell.", "Each ground state has the lowest of a few collinear magnetic orders, which needn't be the real crystal's.", "A method without structure_from relaxed the crystal itself. Its time sums all of its runs on this crystal, with any search of magnetic orders. A method with structure_from starts from that ground state, whose runs its time leaves out, and so does one with relaxed_again_from, which then relaxes the crystal by its own method. Runs on elements and free atoms, which many crystals share, are mostly left out too. Machines differ, so like runs' times can differ severalfold. K-points are counted before symmetry."], "calculated": {"the local density approximation": [{"method": "LDA", "program": "our DFT code", "values": {"magnetic order": "none", "net spin moment": 0.0, "spin moment of La": 0.0, "spin moment of Ru": 0.0}, "volume_above_measured_percent": -6.4, "vCPU_hours": 0.13, "longest_run": "Our DFT code, LDA single point (12 atoms, 216 k-points, spin-polarised, light settings): 12 s on 4 vCPUs (AMD EPYC)"}], "GGAs": [{"method": "AM05", "program": "VASP 6.6.1", "values": {"magnetic order": "none", "net spin moment": 0.0, "spin moment of La": 0.0, "spin moment of Ru": 0.0}, "volume_above_measured_percent": -4.6}, {"method": "BLYP", "program": "our DFT code", "values": {"magnetic order": "none", "net spin moment": 0.0, "spin moment of La": 0.0, "spin moment of Ru": 0.0}, "volume_above_measured_percent": 5.8, "vCPU_hours": 0.21, "longest_run": "Our DFT code, BLYP single point (6 atoms, 7×7×7 k-mesh, spin-polarised, light settings): 15 s on 4 vCPUs (Intel Xeon)"}, {"method": "PBE", "program": "VASP 6.6.1", "values": {"magnetic order": "none", "net spin moment": 0.0, "spin moment of La": 0.0, "spin moment of Ru": 0.0}, "volume_above_measured_percent": 0.0}, {"method": "PBE", "program": "our DFT code", "values": {"magnetic order": "none", "net spin moment": 0.0, "spin moment of La": 0.0, "spin moment of Ru": 0.0}, "volume_above_measured_percent": 0.1, "vCPU_hours": 0.17, "longest_run": "Our DFT code, PBE single point (12 atoms, 216 k-points, spin-polarised, light settings): 25 s on 4 vCPUs (Intel Xeon)"}, {"method": "PBEsol", "program": "our DFT code", "values": {"magnetic order": "none", "net spin moment": 0.0, "spin moment of La": 0.0, "spin moment of Ru": 0.0}, "volume_above_measured_percent": -4.2, "vCPU_hours": 0.15, "longest_run": "Our DFT code, PBEsol single point (12 atoms, 216 k-points, spin-polarised, light settings): 24 s on 4 vCPUs (Intel Xeon)"}, {"method": "PBEsol", "program": "VASP 6.6.1", "values": {"magnetic order": "none", "net spin moment": 0.0, "spin moment of La": 0.0, "spin moment of Ru": 0.0}, "volume_above_measured_percent": -4.2}, {"method": "revPBE", "program": "our DFT code", "values": {"magnetic order": "none", "net spin moment": 0.0, "spin moment of La": 0.0, "spin moment of Ru": 0.0}, "volume_above_measured_percent": 1.6, "vCPU_hours": 0.16, "longest_run": "Our DFT code, revPBE single point (12 atoms, 216 k-points, spin-polarised, light settings): 28 s on 4 vCPUs (Intel Xeon)"}, {"method": "RPBE", "program": "our DFT code", "values": {"magnetic order": "none", "net spin moment": 0.0, "spin moment of La": 0.0, "spin moment of Ru": 0.0}, "volume_above_measured_percent": 2.2, "vCPU_hours": 0.23, "longest_run": "Our DFT code, RPBE single point (12 atoms, 216 k-points, spin-polarised, light settings): 26 s on 4 vCPUs (Intel Xeon)"}], "GGAs with dispersion forces": [{"method": "BEEF-vdW", "program": "VASP 6.6.1", "values": {"magnetic order": "none", "net spin moment": 0.0, "spin moment of La": 0.0, "spin moment of Ru": 0.0}, "volume_above_measured_percent": 1.5}, {"method": "optB86b-vdW", "program": "VASP 6.6.1", "values": {"magnetic order": "none", "net spin moment": 0.0, "spin moment of La": 0.0, "spin moment of Ru": 0.0}, "volume_above_measured_percent": -2.1}, {"method": "optB88-vdW", "program": "VASP 6.6.1", "values": {"magnetic order": "none", "net spin moment": 0.0, "spin moment of La": 0.0, "spin moment of Ru": 0.0}, "volume_above_measured_percent": 0.0}, {"method": "PBE+D3", "program": "our DFT code", "values": {"magnetic order": "none", "net spin moment": 0.0, "spin moment of La": 0.0, "spin moment of Ru": 0.0}, "volume_above_measured_percent": -3.2, "vCPU_hours": 0.21, "longest_run": "Our DFT code, PBE+D3 single point (12 atoms, 256 k-points, spin-polarised, light settings): 27 s on 4 vCPUs (Intel Xeon)"}, {"method": "rev-vdW-DF2", "program": "VASP 6.6.1", "values": {"magnetic order": "none", "net spin moment": 0.0, "spin moment of La": 0.0, "spin moment of Ru": 0.0}, "volume_above_measured_percent": -1.8}, {"method": "revPBE+D3", "program": "our DFT code", "values": {"magnetic order": "none", "net spin moment": 0.0, "spin moment of La": 0.0, "spin moment of Ru": 0.0}, "volume_above_measured_percent": -4.4, "vCPU_hours": 0.14, "longest_run": "Our DFT code, revPBE+D3 single point (12 atoms, 256 k-points, spin-polarised, light settings): 13 s on 4 vCPUs (AMD EPYC)"}, {"method": "rVV10", "program": "VASP 6.6.1", "values": {"magnetic order": "none", "net spin moment": 0.0, "spin moment of La": 0.0, "spin moment of Ru": 0.0}, "volume_above_measured_percent": 3.2}, {"method": "vdW-DF-cx", "program": "VASP 6.6.1", "values": {"magnetic order": "none", "net spin moment": 0.0, "spin moment of La": 0.0, "spin moment of Ru": 0.0}, "volume_above_measured_percent": -3.7}, {"method": "vdW-DF2", "program": "VASP 6.6.1", "values": {"magnetic order": "none", "net spin moment": 0.0, "spin moment of La": 0.0, "spin moment of Ru": 0.0}, "volume_above_measured_percent": 9.4}, {"method": "vdW-DF3-opt2", "program": "VASP 6.6.1", "values": {"magnetic order": "none", "net spin moment": 0.0, "spin moment of La": 0.0, "spin moment of Ru": 0.0}, "volume_above_measured_percent": -2.2}], "meta-GGAs": [{"method": "LAK", "program": "VASP 6.6.1", "values": {"magnetic order": "ferromagnetic", "net spin moment": 2.11, "spin moment of La": 0.26, "spin moment of Ru": 1.39}, "volume_above_measured_percent": 7.9}, {"method": "MS2", "program": "VASP 6.6.1", "qualified_as": {"magnetic order": "undecided"}, "notes": ["In our tests on magnetic metals, MS2's runs in VASP on one structure settled in states up to 0.17 eV per atom apart."], "values": {"magnetic order": "ferromagnetic", "net spin moment": 0.28, "spin moment of La": 0.01, "spin moment of Ru": 0.14}, "volume_above_measured_percent": -3.3}, {"method": "revTPSS", "program": "VASP 6.6.1", "values": {"magnetic order": "none", "net spin moment": 0.0, "spin moment of La": 0.0, "spin moment of Ru": 0.0}, "volume_above_measured_percent": -3.4}, {"method": "r²SCAN", "program": "our DFT code", "qualified_as": {"magnetic order": "undecided", "net spin moment": "in its own antiferromagnetic order"}, "values": {"magnetic order": "antiferromagnetic", "net spin moment": 0.0, "spin moment of La": 0.02, "spin moment of Ru": 0.58}, "volume_above_measured_percent": -0.8, "vCPU_hours": 0.86, "longest_run": "Our DFT code, r²SCAN relaxation (12 atoms, 512 k-points, spin-polarised, 9 steps): 58 s on 16 vCPUs (AMD EPYC)"}, {"method": "r²SCAN", "program": "VASP 6.6.1", "qualified_as": {"magnetic order": "undecided", "net spin moment": "in its own antiferromagnetic order"}, "values": {"magnetic order": "antiferromagnetic", "net spin moment": 0.0, "spin moment of La": 0.02, "spin moment of Ru": 0.58}, "volume_above_measured_percent": -0.8}, {"method": "r²SCAN", "program": "ABINIT 10.8.3", "qualified_as": {"magnetic order": "undecided"}, "values": {"magnetic order": "ferromagnetic", "net spin moment": 0.29, "spin moment of La": 0.03, "spin moment of Ru": 0.17}, "volume_above_measured_percent": -0.8}, {"method": "r²SCAN+D3", "program": "our DFT code", "qualified_as": {"magnetic order": "undecided"}, "values": {"magnetic order": "ferromagnetic", "net spin moment": 0.3, "spin moment of La": 0.03, "spin moment of Ru": 0.17}, "volume_above_measured_percent": -2.7, "vCPU_hours": 0.38, "longest_run": "Our DFT code, r²SCAN+D3 single point (6 atoms, 7×7×7 k-mesh, spin-polarised, light settings): 32 s on 4 vCPUs (Intel Xeon)"}, {"method": "r²SCAN+D4", "program": "our DFT code", "qualified_as": {"magnetic order": "undecided"}, "values": {"magnetic order": "ferromagnetic", "net spin moment": 0.31, "spin moment of La": 0.03, "spin moment of Ru": 0.18}, "volume_above_measured_percent": -1.9, "vCPU_hours": 0.68, "longest_run": "Our DFT code, r²SCAN+D4 single point (12 atoms, 512 k-points, spin-polarised): 75 s on 16 vCPUs (AMD EPYC)"}, {"method": "r²SCAN+rVV10", "program": "our DFT code", "qualified_as": {"magnetic order": "undecided"}, "values": {"magnetic order": "ferromagnetic", "net spin moment": 0.31, "spin moment of La": 0.03, "spin moment of Ru": 0.18}, "volume_above_measured_percent": -2.4, "vCPU_hours": 0.8, "longest_run": "Our DFT code, r²SCAN+rVV10 single point (12 atoms, 512 k-points, spin-polarised): 78 s on 16 vCPUs (AMD EPYC)"}, {"method": "SCAN", "program": "VASP 6.6.1", "qualified_as": {"magnetic order": "undecided"}, "values": {"magnetic order": "ferromagnetic", "net spin moment": 0.32, "spin moment of La": 0.02, "spin moment of Ru": 0.17}, "volume_above_measured_percent": -2.3}], "hybrid functionals": [{"method": "B3LYP", "program": "our DFT code", "qualified_as": {"magnetic order": "its energy against the other sort of order wasn't established"}, "values": {"magnetic order": "ferrimagnetic", "net spin moment": 0.25, "spin moment of La": 0.07, "spin moment of Ru": 0.94}, "volume_above_measured_percent": 4.1, "vCPU_hours": 25, "longest_run": "Our DFT code, B3LYP relaxation (12 atoms, 64 k-points, spin-polarised, 10 steps): 55 min on 16 vCPUs (Intel Xeon)", "notes_on_the_results": {"notes": ["Its relaxed structure has space group R-3m.", "Its ground state is ferrimagnetic by opposed spins, unequal in size or number, on sites that are all alike in the starting structure."]}}, {"method": "HSE06", "program": "our DFT code", "qualified_as": {"magnetic order": "its energy against the other sort of order wasn't established"}, "values": {"magnetic order": "ferromagnetic", "net spin moment": 1.75, "spin moment of La": 0.14, "spin moment of Ru": 1.08}, "volume_above_measured_percent": -0.9, "vCPU_hours": 16, "longest_run": "Our DFT code, HSE06 relaxation (12 atoms, 64 k-points, spin-polarised, 6 steps): 27 min on 16 vCPUs (Intel Xeon)", "notes_on_the_results": {"notes": ["Its relaxed structure has space group R-3m."]}}, {"method": "HSE06+D3", "program": "our DFT code", "values": {"magnetic order": "none", "net spin moment": 0.0, "spin moment of La": 0.0, "spin moment of Ru": 0.0}, "volume_above_measured_percent": -7.1, "vCPU_hours": 4.1, "longest_run": "Our DFT code, HSE06+D3 single point (12 atoms, 64 k-points, spin-polarised): 4.8 min on 16 vCPUs (AMD EPYC)"}, {"method": "HSEsol", "program": "our DFT code", "qualified_as": {"magnetic order": "its energy against the other sort of order wasn't established"}, "values": {"magnetic order": "ferrimagnetic", "net spin moment": 0.46, "spin moment of La": 0.06, "spin moment of Ru": 1.02}, "volume_above_measured_percent": -3.8, "vCPU_hours": 18, "longest_run": "Our DFT code, HSEsol relaxation (12 atoms, 64 k-points, spin-polarised, 8 steps): 36 min on 16 vCPUs (AMD EPYC)", "notes_on_the_results": {"notes": ["Its relaxed structure has space group R-3m.", "Its ground state is ferrimagnetic by opposed spins, unequal in size or number, on sites that are all alike in the starting structure."]}}, {"method": "PBE0", "program": "our DFT code", "values": {"magnetic order": "none", "net spin moment": 0.0, "spin moment of La": 0.0, "spin moment of Ru": 0.0}, "volume_above_measured_percent": -2.4, "vCPU_hours": 17, "longest_run": "Our DFT code, PBE0 relaxation (12 atoms, 64 k-points, spin-polarised, 6 steps): 27 min on 16 vCPUs (Intel Xeon)"}, {"method": "r²SCAN0", "program": "our DFT code", "notes": ["In a magnetic alloy or element, r²SCAN0 has several states of the d orbitals, and one of lower symmetry may lie below this one. In our tests in HSE06 one did in four of eight such metals, by 0.04 to 0.21 eV per atom. Opposed spins can themselves lower the symmetry and reach such a state, so the difference between the two orders may be off by as much."], "values": {"magnetic order": "ferromagnetic", "net spin moment": 2.2, "spin moment of La": 0.3, "spin moment of Ru": 1.45}, "volume_above_measured_percent": 1.0, "vCPU_hours": 23, "longest_run": "Our DFT code, r²SCAN0 single point (12 atoms, 64 k-points, spin-polarised): 35 min on 16 vCPUs (Intel Xeon)"}, {"method": "r²SCANh", "program": "our DFT code", "qualified_as": {"magnetic order": "undecided"}, "notes": ["In a magnetic alloy or element, r²SCANh has several states of the d orbitals, and one of lower symmetry may lie below this one. In our tests in HSE06 one did in four of eight such metals, by 0.04 to 0.21 eV per atom. Opposed spins can themselves lower the symmetry and reach such a state, so the difference between the two orders may be off by as much."], "values": {"magnetic order": "ferromagnetic", "net spin moment": 1.93, "spin moment of La": 0.18, "spin moment of Ru": 1.14}, "volume_above_measured_percent": 0.2, "vCPU_hours": 9.7, "longest_run": "Our DFT code, r²SCANh relaxation (12 atoms, 64 k-points, spin-polarised, 5 steps): 17 min on 16 vCPUs (Intel Xeon)"}]}, "without_a_value": [{"methods": ["HSE06 in VASP"], "why": "It gave no result. The magnetic cell is over our size limit for HSE06 in VASP, which counts its volume, electrons and k-points."}, {"methods": ["r²SCAN-L in VASP"], "why": "Our set-up doesn't run it."}, {"methods": ["OFR2 in VASP"], "why": "Our set-up doesn't run it."}]}